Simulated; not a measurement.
{"formula": "BiTeI", "space_group": "P3m1", "property": "relaxed structure and ground state", "method": {"name": "r²SCAN0", "program": "dft", "in_general": "The crystal is relaxed with density functional theory in a plane-wave PAW code, using r²SCAN0, a hybrid of r²SCAN with a quarter of exact exchange, with spin. DFT starts from a learned potential's guess (PET-MAD or PET-OMat) where that lies near the starting structure, and from the starting structure too where the guess goes far. A few collinear magnetic orders are tried wherever a moment survives, and the relaxation keeps the starting symmetry unless such an order lowers it. All this is at 0 K, for perfectly ordered crystals, without zero-point energy, spin–orbit coupling, a Hubbard U or long-range dispersion forces. Here r²SCAN relaxes each crystal first and searches its magnetic orders. r²SCAN0 then relaxes it again on a coarser k-mesh, and its energy is corrected to the usual mesh by the change that r²SCAN shows between the two. In HSE06, where we tested it, that leaves an error of about 2 meV per atom in an insulator, and up to 20 in a metal. Where both functionals give a crystal no moments and a gap of over 0.15 eV, and r²SCAN shows that the coarser mesh displaces its structure, that is corrected in the same way.", "caveats": ["Spin–orbit coupling, which is left out, may narrow this gap. In our tests on 266 insulators with bismuth, pooled over methods from PBE and r²SCAN to hybrids and G₀W₀, it took 0.45 eV off the gap in the median, and up to 1.7.", "It is sometimes given in P3, a subgroup of this structure's P3m1."]}, "values": {"volume_Å3_per_atom": 39.89, "density_g_per_cm3": 6.43, "formation_energy_eV_per_atom": -0.422, "band_gap_eV": 2.53, "least_direct_gap_eV": 2.64, "magnetic_order": "none"}, "structure": {"cell": {"a": 4.369, "c": 7.237}, "sites": [["Bi", "1a", 0, 0, 0], ["Te", "1b", "1/3", "2/3", 0.2306], ["I", "1c", "2/3", "1/3", 0.712]], "relaxed_in": "r²SCAN0", "starting_structure": "a calculated one from the Materials Project", "before_relaxation": {"space_group": "P3m1", "cell": {"a": 4.396, "c": 7.223}, "sites": [["Bi", "1a", 0, 0, 0], ["Te", "1b", "1/3", "2/3", 0.2345], ["I", "1c", "2/3", "1/3", 0.7102]]}}, "notes_on_the_results": {"notes": ["Relaxed BiTeI: space group P3m1, 3 atoms in the primitive cell, 39.89 Å³ per atom, 6.43 g/cm³", "Neighbours: Bi has 3 Te at 3.02 Å and 3 I at 3.27 Å [BiTe₃I₃ octahedron, angles 84 to 92°]. Te has 3 Bi at 3.02 Å. I has 3 Bi at 3.27 Å.", "The strongest bonds, judged by their lengths, form layers, and the shortest contact between those is Te–I at 4.30 Å.", "Formation energy: −0.422 eV per atom, from rhombohedral Bi (space group R-3m), trigonal Te (space group P3_121) and solid I₂ (space group Cmce).", "Magnetism: no moments.", "r²SCAN had relaxed the crystal to 40.57 Å³ per atom.", "Band gap (r²SCAN0): 2.53 eV, indirect, from a point near k = (0.05, 0.05, 0.5) to A. At their nearest, the two edges' k-points lie 0.15 Å⁻¹ apart. The least direct gap is 2.64 eV, at A. Spin–orbit coupling, which is left out, may narrow this gap. In our tests on 266 insulators with bismuth, pooled over methods from PBE and r²SCAN to hybrids and G₀W₀, it took 0.45 eV off the gap in the median, and up to 1.7. On this structure r²SCAN's gap is 1.57 eV, and its least direct gap is 1.67 eV. Here k is in the reciprocal axes of the conventional cell."]}, "run_times": {"this_calculation": ["r²SCAN single point, 3 runs (3 atoms): from 5 s (75 k-points) to 26 s (375 k-points) on 4 vCPUs (Intel Xeon), summing to 55 s.", "r²SCAN relaxation, 2 runs (3 atoms): 25 s (375 k-points, 3 steps) and 28 s (108 k-points, 8 steps) on 4 vCPUs (Intel Xeon).", "r²SCAN0 relaxation (3 atoms, 75 k-points, 5 steps): 2.6 min on 16 vCPUs (Intel Xeon).", "r²SCAN single point with band energies, 3 runs (3 atoms, 108 k-points): from 11 s (bands at 11 k-points) to 22 s (bands at 70 k-points) on 4 vCPUs (Intel Xeon), summing to 52 s.", "r²SCAN0 single point with band energies (3 atoms, 108 k-points, bands at 2 k-points): 21 s on 16 vCPUs (Intel Xeon).", "Together these used 58 vCPU-minutes."]}}